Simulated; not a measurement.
{"formula": "Sc5Pt6Al", "space_group": "Immm", "property": "optical response and colour of a metal", "method": {"name": "r²SCAN", "program": "dft", "known_error": "In our tests on 21 metals, its reflectance near 633 nm missed the measured one by 4 percentage points in the median, but by 19 to 28 in copper, TiN and AuAl₂, and in an earlier test by 38 in VN."}, "notes": ["The spectrum is that of independent particles, without local fields or spin–orbit coupling. The free electrons' damping isn't calculated, but taken as 0.1 eV. The transitions between bands are smeared by 0.1 eV, and their lifetimes, which would smooth peaks and dips, are left out.", "A reflectance is a flat surface's at normal incidence, and the colour is that of its mirror reflection in daylight. They and ε are means over polarisations. The film is free-standing and has that mean ε, and the sunlight is AM1.5G. The sphere is far smaller than the wavelength, and a value for a range is a mean over photon energy. The dip is the lowest clear local minimum from 390 to 750 nm, and its place is only rough.", "The lowest plasmon is taken as the first energy at which ε₁ rises through zero with an ε₂ under 2, or under 5 if that zero is sharp. The strongest peak of energy loss can lie far higher. Over 8 eV ε₁ often grazes zero, so the plasmon can be many eV wide, and another zero could have counted. Its energy hasn't been tested against measurement."], "structure": {"cell": {"a": 4.599, "b": 6.482, "c": 13.802}, "sites": [["Sc", "2a", 0, 0, 0], ["Sc", "4i", 0, 0, 0.3341], ["Sc", "4j", 0.5, 0, 0.1675], ["Pt", "4h", 0, 0.2459, 0.5], ["Pt", "8l", 0, 0.2569, 0.1609], ["Al", "2d", 0.5, 0, 0.5]], "relaxed_in": "r²SCAN", "starting_structure": "a calculated one from the Alexandria database"}, "values": {"unscreened_plasma_energy_of_free_electrons_eV": 5.54, "least_unscreened_plasma_energy_over_polarisations_eV": 4.99, "polarisation_of_plasmon_and_onset": "along b", "lowest_plasmon_eV": 12.28, "interband_onset_eV": null, "reflectance_percent": {"450 nm": 23, "550 nm": 50, "633 nm": 65, "650 nm": 68}, "permittivity_at_633_nm": {"ε1": -6.9, "ε2": 6.1}, "dip_in_reflectance": {"wavelength_nm": 420, "reflectance_percent": 22}, "interband_ε2": {"0.5 eV": 114, "0.75 eV": 35, "1 eV": 16, "1.25 eV": 9.3, "1.5 eV": 7.0, "2 eV": 5.6, "3 eV": 4.5, "5 eV": 16}, "plasmonic_quality_−ε1/ε2_at_633_nm": 1.1, "colour_CIELAB": {"L*": 76, "a*": 4, "b*": 32, "C*": 32}, "sunlight_absorbed_by_an_opaque_piece_percent": 33, "daylight_through_a_10_nm_film_percent": 56, "width_of_hyperbolic_range_eV": 0.0, "absorption_of_a_small_sphere_in_water_um2_per_um3": {"400 to 700 nm": 32, "700 to 1350 nm": 4.0}, "mean_interband_ε2_from_800_to_2500_nm": 27}, "ground_state": {"method": "r²SCAN", "program": "dft", "energy_above_hull_meV_per_atom": 47, "magnetic_order": "none"}, "notes_on_the_results": {"notes": ["The free electrons' plasma energy is 5.54 eV (5.0 along a, 6.5 along b and 5.0 along c). The plasmon is given for light polarised along b, where the crystal conducts best. That polarisation's ε₁ first rises through zero at 2.61 eV, but with an ε₂ of 4.5 that is too damped to count as a plasmon. With such a loss a zero counts only if its width is under a fifth of its energy, and this one's width is 0.99 eV. The lowest zero that is sharp, or has little loss, is the plasmon at 12.28 eV.", "Up to 8 eV, the mean ε₂ of the transitions between bands has a local peak of 17 at 4.9 eV. For light polarised along b, the ε₂ of the transitions between bands is already over 1 at 0.3 eV, the lowest energy that is looked at, so no onset is given. A clear window, in which it stays under 1 just above the plasmon, is looked for only where the plasmon lies under 5 eV.", "Between 0.5 and 5 eV, a small sphere of it in water absorbs with its most prominent peak at 2.36 eV, where its cross-section for each volume is 47 μm² per μm³ and ε is −2.1 + 4.7i for the polarisation that absorbs most. The sphere's plasmon needs ε₁ near −3.5 and a small ε₂.", "From 4.98 eV to 5.14 eV, ε₁ is negative for one polarisation and positive for another, and that is the widest of several such stretches. But to count as hyperbolic it has to be larger in size than ε₂ in both, and no such range is 0.05 eV wide. Within that stretch it comes nearest at 5.06 eV, where ε is −0.59 + 16i along a, 0.84 + 16i along b and −0.80 + 16i along c."]}, "run_times": {"this_property": ["r²SCAN single point with independent-particle optics (12 atoms, 320 k-points, 160-point k-mesh for the optics, 202 bands, k·p interpolation between the k-points): 2.7 min on 4 vCPUs (AMD EPYC)."]}}